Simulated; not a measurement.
{"formula": "CsTl2WBr8", "space_group": "P2/m", "property": "Bader charges", "method": {"name": "r²SCAN+U+rVV10 (U = 3 eV on W), with Bader's analysis of the density", "program": "our DFT code", "known_error": "In our tests on over 100 crystals, our DFT code's and VASP's mean charges of an element differed by 0.01 e in the median, and by about 0.3 e at most, in perchlorates, where our DFT code's match a calculation with all the electrons."}, "notes": ["Sites are numbered by element in the order of the structure's list, and are given only where an element's atoms differ by 0.05 e or more.", "A Bader charge is not an oxidation state: in a salt it's usually smaller, and in an alloy it also counts how the atoms share the space.", "Our own script averages the atoms' charges, and gives any maximum of the density on a bond between two like atoms of a non-metal or metalloid to those atoms.", "Electrons between the atoms, as in an electride, count as an atom's unless the density has a maximum there.", "The values leave out spin–orbit coupling.", "The remaining notes are on the crystal's structure and ground state.", "The magnetic orders were compared without spin–orbit coupling, which is strong on W, and can change which is lowest.", "r²SCAN+U+rVV10 can choose the wrong magnetic order, or give one to a crystal that really has none."], "caution": "The crystal's structure or ground state is in some doubt; see the notes after the results.", "structure": {"cell": {"a": 6.262, "b": 9.881, "c": 7.197, "beta": 114.21}, "sites": [["Cs", "1a", 0, 0, 0], ["Tl", "2k", 0, 0.2357, 0.5], ["W", "1b", 0, 0.5, 0], ["Br", "2m", 0.3257, 0, 0.6828], ["Br", "2n", 0.223, 0.5, 0.7797], ["Br", "4o", 0.2699, 0.3167, 0.2271]], "relaxed_in": "r²SCAN+U+rVV10 (U = 3 eV on W)", "starting_structure": "a calculated one from the Alexandria database"}, "values": {"mean_charges_e": {"Cs": 0.85, "Tl": 0.75, "W": 1.84, "Br": -0.52}, "charges_of_unlike_sites_e": {"Br1": -0.59, "Br2": -0.46, "Br3": -0.52}, "mean_basin_volumes_Å3": {"Cs": 38.1, "Tl": 29.4, "W": 14.2, "Br": 36.3}}, "ground_state": {"method": "r²SCAN+U+rVV10", "program": "our DFT code", "energy_above_hull_meV_per_atom": 103, "magnetic_order": "antiferromagnetic"}, "notes_on_the_results": {"notes": ["The remaining notes are on the crystal's structure and ground state.", "The crystal comes out as a metal with its U, which suits insulators: a U favours moments, and an order of charges or orbitals that would open a gap can be missed."]}, "run_times": {"this_property": ["Our DFT code, r²SCAN+U+rVV10 single point with Bader charges (24 atoms, 120 k-points, spin-polarised): 2.6 min on 16 vCPUs (Intel Xeon)."]}}